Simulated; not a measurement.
{"formula": "Eu2O3", "space_group": "P-3m1", "property": "Mössbauer parameters", "of": {"nucleus": "151Eu"}, "method": {"name": "r²SCAN", "program": "dft", "known_error": "In our tests its isomer shifts missed 26 measured ones by 1.3 mm/s on average, of a range of 14."}, "notes": ["The parameters are for atoms at rest. Velocities are for the γ ray of 21.54 keV. The coupling is eQVzz, for the ground level's tabulated quadrupole moment Q of +903 mb (Stone, IAEA, INDC(NDS)-0833, 2021).", "The isomer shift is against EuF₃, from the density at the nucleus by a straight line that is fitted to the measured shifts of 26 sites. It spreads the shifts of Eu(II) about half as widely again as they are measured. For Eu(III) it has held only in oxides and a fluoride. Beside Cl and Br, r²SCAN left that ion partly divalent, and its shift 4 mm/s too low. We haven't compared this nucleus's calculated couplings with measured ones.", "Spin–orbit coupling is left out, which can move the gradients at and beside Eu. In our tests it moved some heavy elements' by next to nothing, and Bi's in Bi₂Se₃ by over half.", "The gradients are those of the magnetic state, whose order, uneven filling of the orbitals or slight distortion can give a site a gradient or an asymmetry that the structure's symmetry forbids.", "The line was fitted to shifts from −13.6 to +0.8 mm/s, so one outside that range may be further off.", "The remaining notes are on the crystal's structure and ground state.", "A real form can lie above another if it is made at high pressure or temperature. DFT can also misrank two forms, as r²SCAN puts rutile above anatase, and hcp Co above bcc.", "r²SCAN puts Eu's filled 4f levels too high, which narrows the gap of a compound of divalent Eu or closes it, and its volume can be 5% too small. It also binds trivalent Eu too weakly, by about 0.6 eV for each Eu atom beyond its usual error, in our test against measurement.", "Beside the open 4f shell of trivalent Ce, Eu or Yb, the gap in r²SCAN usually opens at the 4f levels, and was 4 to 8 times too narrow in our tests on five oxides.", "r²SCAN can choose the wrong magnetic order, or give one to a crystal that really has none."], "caution": "The crystal's structure or ground state is in some doubt; see the notes after the results.", "structure": {"cell": {"a": 3.765, "c": 5.84}, "sites": [["Eu", "2d", "1/3", "2/3", 0.2438], ["O", "1a", 0, 0, 0], ["O", "2d", "1/3", "2/3", 0.6494]], "relaxed_in": "r²SCAN", "starting_structure": "a calculated one from the Materials Project"}, "values": {"sites": {"Eu": {"isomer_shift_mm_per_s": 1.6, "quadrupole_coupling_mm_per_s": null}}}, "ground_state": {"method": "r²SCAN", "program": "dft", "energy_above_hull_meV_per_atom": 26, "magnetic_order": "ferromagnetic"}, "notes_on_the_results": {"notes": ["At Eu the calculation gives a quadrupole coupling eQVzz of +16.28 mm/s, from Vzz = +13.0 along c (towards a neighbouring O) and η = 0, with Vzz in 10²¹ V/m².", "No quadrupole coupling is given as a value, since the f shell isn't half full, and this calculation can't be relied on for which of its orbitals are filled.", "No hyperfine field is given, since in our tests at Eu and Gd its contact part was 3 to 8 times the whole measured field.", "The remaining notes are on the crystal's structure and ground state.", "The crystal lies 26 meV per atom above another structure of this formula, a measured one (COD 2300536) in space group Ia-3.", "Its Eu has a moment of about 6 μB, which marks it as trivalent, or nearly so. The real trivalent ion has no moment in its ground state, since its orbital moment, which is left out here, cancels its spin. r²SCAN also puts its one empty majority-spin 4f level at or just above the Fermi level, which closes any real gap or makes it far too narrow."]}, "run_times": {"this_property": ["r²SCAN single point with electric field gradients (5 atoms, 800 k-points, spin-polarised): 24 s on 4 vCPUs (AMD EPYC)."]}}